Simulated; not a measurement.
{"formula": "YbP", "space_group": "Fm-3m", "property": "relaxed structure and ground state", "method": {"name": "optB86b-vdW", "program": "VASP 6.6.1", "in_general": "The crystal is relaxed with density functional theory in VASP, a plane-wave PAW code, using optB86b-vdW, a nonlocal van der Waals functional, with spin. DFT starts from a learned potential's guess (PET-MAD or PET-OMat) where that lies near the starting structure, and from the starting structure too where the guess goes far. A few collinear magnetic orders are tried wherever a moment survives, and the relaxation keeps the starting symmetry unless such an order lowers it. All this is at 0 K, for perfectly ordered crystals, without zero-point energy, spin–orbit coupling or a Hubbard U. VASP gives the energies, forces and stresses, and our own optimiser moves the atoms and the cell, with the stress corrected for the finite cutoff."}, "notes": ["Yb's 4f electrons are in the valence. Functionals often place such levels poorly, and we haven't tested optB86b-vdW on them."], "structure": {"cell": {"a": 5.572}, "sites": [["Yb", "4a", 0, 0, 0], ["P", "4b", 0.5, 0.5, 0.5]], "relaxed_in": "optB86b-vdW", "starting_structure": "a calculated one from the Materials Project", "before_relaxation": {"space_group": "Fm-3m", "cell": {"a": 5.8}, "sites": [["Yb", "4a", 0, 0, 0], ["P", "4b", 0.5, 0.5, 0.5]]}}, "values": {"volume_Å3_per_atom": 21.63, "density_g_per_cm3": 7.83, "formation_energy_eV_per_atom": -1.272, "band_gap_eV": 0.0, "magnetic_order": "none"}, "notes_on_the_results": {"notes": ["Relaxed YbP: space group Fm-3m, 2 atoms in the primitive cell, 21.63 Å³ per atom, 7.83 g/cm³", "Neighbours: Yb has 6 P at 2.79 Å [YbP₆ octahedron]. P has 6 Yb at 2.79 Å. The shortest Yb–Yb distance is 3.94 Å.", "Formation energy: −1.272 eV per atom, from fcc Yb (space group Fm-3m) and black P (space group Cmce; measured enthalpies usually start from red P or else from white P, which lies higher).", "Magnetism: no moments. No lower state came from starting with parallel spins.", "Band gap (optB86b-vdW): none, so it is a metal. The density of states at the Fermi level, averaged over about 0.1 eV, is 1.55 per eV per atom."]}, "run_times": {"this_calculation": ["VASP, optB86b-vdW single point, 3 runs (2 atoms, light settings): from 18 s (1,024 k-points) to 44 s (1,024 k-points, spin-polarised) on 16 vCPUs (Intel Xeon), summing to 89 s.", "The learned potential PET-OMat, finite-difference Hessian to precondition DFT's relaxation, 2 runs (2 atoms): 10 to 12 s each on 4 vCPUs (AMD EPYC).", "VASP, optB86b-vdW relaxation, 2 runs (2 atoms): 72 s (14×14×14 k-mesh, 3 steps) and 2.2 min (1,024 k-points, 4 steps) on 16 vCPUs.", "VASP, optB86b-vdW single point with band energies (2 atoms, 1,024 k-points, bands at 96 k-points): 26 s on 16 vCPUs (AMD EPYC).", "Together these used 86 vCPU-minutes."]}}